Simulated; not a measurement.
{"formula": "Ag3P11", "space_group": "Cm", "property": "point defect", "of": {"defect": "N on P's site", "site": ["P", "2a", 0.8104, 0, 0.0399]}, "method": {"name": "r²SCAN supercell at one k-point, searched from several starting structures in PBEsol, corrected for its size, and set against HSE06's band edges", "program": "VASP 6.6.1, with our DFT code for the band edges and the permittivity, and pydefect 0.10.1 for the correction"}, "notes": ["N₂ is taken as no richer than at 1000 K and 1 bar, and all else is at 0 K."], "caution": "Some of these results are doubtful; see the notes after them.", "values": {"host_band_gap_eV": 1.45, "stable_charges": [0, -2], "transition_levels": [{"charges": "0/-2", "above_valence_band_eV": 1.39, "below_conduction_band_eV": 0.06}], "formation_energy_with_fermi_level_at_valence_band_top_eV": {"0": 1.33, "-1": 2.92, "-2": 4.11}, "formation_energy_with_fermi_level_in_mid_gap_eV": 1.33, "growth_for_these_energies": {"favours_the_defect": "most", "chemical_potentials_from_elements_at_0_K_eV": {"N": -1.03, "P": -0.08}, "in_equilibrium_with": ["elemental Ag", "N₂ gas at 1000 K and 1 bar"]}, "capture_of_a_carrier": {"charge_before": -2, "captures": "hole", "zero_phonon_line_eV": 1.18, "relaxation_energy_eV": 0.32, "mean_phonon_energy_meV": 18, "huang_rhys_factor": 17.3, "classical_barrier_to_nonradiative_capture_eV": 0.6, "emission_peak_if_radiative_eV": 0.87, "emission_width_at_300_K_eV": 0.31}}, "structure": {"cell": {"a": 13.049, "b": 7.587, "c": 6.637, "beta": 118.92}, "sites": [["Ag", "2a", 0, 0, 0], ["Ag", "2a", 0.2921, 0, 0.0269], ["Ag", "2a", 0.589, 0, 0.7982], ["P", "2a", 0.0832, 0, 0.7245], ["P", "2a", 0.4917, 0, 0.0485], ["P", "2a", 0.8104, 0, 0.0399], ["P", "4b", 0.0209, 0.2443, 0.5272], ["P", "4b", 0.0802, 0.2713, 0.2622], ["P", "4b", 0.2627, 0.3507, 0.498], ["P", "4b", 0.3333, 0.2775, 0.2676]], "relaxed_in": "r²SCAN", "starting_structure": "a measured one from the Crystallography Open Database"}, "ground_state": {"method": "r²SCAN", "program": "our DFT code", "energy_above_hull_meV_per_atom": 0, "magnetic_order": "none"}, "notes_on_the_results": {"notes": ["Charges from +2 to −2 were calculated, in a supercell of 56 atoms whose images lie 10.1 Å apart. There, at one mean-value k-point, away from Γ, VASP relaxed 20 defect structures with PBEsol, and then, with r²SCAN, the best at each charge that the defect held. A relaxation stops, often at its first step in the second functional, once it is predicted to gain under 4 meV more in the first or 8 meV in the second, and that gain is counted. One that runs out of steps may have up to 50 meV left. The size correction (after Kumagai and Oba) uses a static permittivity of 10.5 to 11.4 by axis. Of three sites it is on the one that is lowest at a charge of 0, by 0.24 and 0.47 eV in PBEsol. Its other charges were started only there, and on another site its levels may differ. Of the seven sites that P has, only three were calculated.", "Aligned by the mean electrostatic potential, HSE06's valence-band top lies 0.31 eV below r²SCAN's, and its conduction-band bottom 0.16 eV above r²SCAN's, whose gap is 0.98 eV with the supercell's settings. Unless it is said below, a deep level stays put while those edges move, so its depth changes by that edge's shift.", "The level (0/−2) takes more than one electron at once (negative U), and there the charge −1 lies 0.20 eV higher.", "At a charge of 0, it has 2 P at 1.66 Å and 1 Ag at 2.52 Å, where P had 2 P at 2.19 Å and 2 Ag at 2.54 to 2.61 Å (of which 1 Ag is now 3.64 Å away), and lies 0.5 Å off the site, and one Ag atom has moved 0.8 Å away from the defect's site. At a charge of −2, it has 2 P at 1.65 Å, where P had 2 P at 2.19 Å and 2 Ag at 2.54 to 2.61 Å (of which 2 Ag are now 2.75 to 3.67 Å away), and lies 0.5 Å off the site, and one P atom has moved 1.1 Å towards the defect's site.", "At a charge of −2 the defect can capture a hole from the valence-band top, which frees 1.18 eV. The atoms then move, by 6.3 amu^½ Å in mass-weighted distance, and give 0.32 eV to phonons, so the emission peaks at 0.87 eV. By the forces that set off that motion, the phonons' mean energy is 18 meV, and so the Huang–Rhys factor is 17. That makes the band 0.18 eV wide at half its height in the cold, and 0.31 eV at 300 K. The two states' parabolas cross 0.60 eV up, which is the classical barrier to capture without light. Any error in HSE06's gap passes into these energies. This capture is at the level (−1/−2), 1.18 eV above the valence-band top and 0.26 eV below the conduction-band bottom. That isn't among the levels above, since the state at a charge of −1 misses being stable by 0.20 eV where it comes nearest. In that state, with one unpaired electron and 62% of the atoms' spin on three P, it has 2 P at 1.66 Å and 1 Ag at 2.61 Å, where P had 2 P at 2.19 Å and 2 Ag at 2.54 to 2.61 Å (of which 1 Ag is now 3.39 Å away), and lies 0.5 Å off the site. Stiff modes rule the phonons' mean energy, so the Huang–Rhys factor is a lower bound. In our tests in GaN, this method's emission peaks were 0.15 to 0.9 eV too low.", "That near the conduction-band bottom, and at so high a charge, (0/−2) may not lie in the gap at all, given the error of the correction for the cell's size.", "The level (0/−2) lies inside r²SCAN's own conduction band, and would leave the gap if it moved with that edge to HSE06's. An electron that might trap itself beside it wasn't sought. Only the nearest neighbours are listed, so longer bonds may be left out.", "The remaining notes are on the crystal's structure and ground state.", "At its size, the gap in r²SCAN is typically 20 to 40% too narrow, by our tests, and can be under half the real one."], "on_the_method": {"known_error": "This sort of defect wasn't checked systematically, but donors' levels deeper than 0.1 eV were 0.4 eV from measured ones on average, and anion vacancies' 0.6 eV; formation energies were 0.5 eV off for Schottky and Frenkel pairs, nearly all in halides, and a like calculation of neutral oxygen vacancies was 0.8 eV off."}}, "run_times": {"this_property": ["Our DFT code, r²SCAN single point (14 atoms, 30 k-points): 5 s on 4 vCPUs (AMD EPYC).", "Our DFT code, HSE06 single point with band energies (14 atoms, 48 k-points, bands at 2 k-points): 5.2 min on 16 vCPUs (Intel Xeon).", "Our DFT code, r²SCAN single point with band energies (14 atoms, 75 k-points, bands at 4 k-points): 10 s on 4 vCPUs (AMD EPYC).", "Our DFT code, r²SCAN DFPT Γ-point phonons, permittivity and Born charges with their ground state (14 atoms, 75 k-points, further k-points of its own for the field's response): 99 s on 16 vCPUs (AMD EPYC).", "pydefect, finite-size charge corrections, 19 runs: 2 to 3 s each on 4 vCPUs (AMD EPYC), summing to 43 s.", "Its runs, timed or not, include those on the perfect crystal, and any on an element, but not those behind its hull of competing phases."]}}